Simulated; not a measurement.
{"formula": "K3PmDy2O6", "space_group": "C2/m", "property": "band gap", "method": {"name": "HSE06, without phonons or spin–orbit coupling", "program": "our DFT code", "known_error": "In our tests on crystals other than halides to which it gave 4 to 6 eV, HSE06 missed 14 measured band gaps by 0.4 eV on average, nearly always too narrow, and 28 edges of absorption by as much, either way."}, "notes": ["Real 4f levels can lie within the gap, and absorb light below it.", "Coordinates of k are in the reciprocal axes of the conventional cell.", "The remaining notes are on the crystal's structure and ground state.", "Pm and Dy are calculated as trivalent, with their 4f electrons held in the core, so those moments and levels are left out. Their PAW files are pslibrary's, regenerated with an added f projector that was set by agreement with VASP."], "structure": {"cell": {"a": 6.06, "b": 10.496, "c": 6.529, "beta": 108.02}, "sites": [["K", "2a", 0, 0, 0], ["K", "4g", 0, 0.3322, 0], ["Pm", "2d", 0, 0.5, 0.5], ["Dy", "4h", 0, 0.1666, 0.5], ["O", "4i", 0.2203, 0, 0.6882], ["O", "8j", 0.2338, 0.3288, 0.6879]], "relaxed_in": "r²SCAN", "starting_structure": "a calculated one from the Alexandria database"}, "values": {"band_gap_eV": 5.39, "gap_type": "indirect", "valence_top_at": "Γ", "conduction_bottom_at": "zone-boundary point k = (0, 1, 0)", "least_direct_gap_eV": 5.5, "least_direct_gap_at": "zone-boundary point k = (0.5, 0.5, −0.5)"}, "ground_state": {"method": "r²SCAN", "program": "our DFT code", "energy_above_hull_meV_per_atom": 4, "band_gap_eV": 4.35, "magnetic_order_without_4f_moments": "none"}, "run_times": {"this_property": ["Our DFT code, HSE06 single point with band energies (12 atoms, 3×3×3 k-mesh, bands at 7 k-points): 1.7 min on 16 vCPUs (Intel Xeon)."]}}